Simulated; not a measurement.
{"formula": "CsMoF6", "space_group": "Immm", "property": "electric field gradients and quadrupole couplings", "method": {"name": "r²SCAN+U (U = 2.7 eV on Mo)", "program": "dft", "known_error": "In our tests on 74 crystals, none a known magnet or with a U, 83 quadrupole couplings lay typically 10% from the measured ones, but small ones can be far off, and in four salts with nearly degenerate d orbitals Fe's Mössbauer splittings were mostly 1.6 to 3 times too large."}, "notes": ["The gradients are for atoms at rest. Vzz is the tensor's principal value of largest size. A coupling is the size of eQVzz/h, for the isotope's tabulated quadrupole moment Q (Stone, IAEA, INDC(NDS)-0833, 2021). A site's number counts its element's sites in the structure's order.", "The gradients are those of the magnetic state, whose order, uneven filling of the orbitals or slight distortion can give a site a gradient or an asymmetry that the structure's symmetry forbids. Where it makes a site's atoms differ, the largest is given. An NQR line leaves out the hyperfine field of that order, which would split it.", "The remaining notes are on the crystal's structure and ground state.", "The gap in r²SCAN+U may be too narrow, but a U on Mo or W can also open a gap in a crystal that is really a metal.", "r²SCAN+U can choose the wrong magnetic order, or give one to a crystal that really has none.", "A U can give moments to a compound with one d electron that really has none, as it does the metal SrVO₃, and VO₂, whose ions really pair.", "With a U, an order of the d orbitals can distort a crystal far more than it really does."], "caution": "Some of these results are doubtful; see the notes after them.", "structure": {"cell": {"a": 6.839, "b": 7.059, "c": 9.77}, "sites": [["Cs", "2a", 0, 0, 0], ["Mo", "2c", 0.5, 0.5, 0], ["F", "4i", 0, 0, 0.3046], ["F", "8n", 0.3103, 0.307, 0]], "relaxed_in": "r²SCAN+U (U = 2.7 eV on Mo)", "starting_structure": "a guess, made by putting other elements into another crystal's structure, and relaxing or resizing it with learned potentials"}, "values": {"sites": {"Cs": {"Vzz_1e21_V_per_m2": -2.19, "asymmetry": 0.2, "Vzz_axis": "along c (towards a neighbouring F)", "isotope": "133Cs", "quadrupole_coupling_size_MHz": 0.182, "highest_NQR_line_MHz": 0.039}, "Mo": {"Vzz_1e21_V_per_m2": 17.5, "asymmetry": 0.06, "isotope": "95Mo", "quadrupole_coupling_size_MHz": 9.3, "highest_NQR_line_MHz": 2.79}, "F1": {"Vzz_1e21_V_per_m2": 7.94, "asymmetry": 0.86}, "F2": {"Vzz_1e21_V_per_m2": 6.64, "asymmetry": 0.51}}}, "ground_state": {"method": "r²SCAN+U", "program": "dft", "energy_above_hull_meV_per_atom": 39, "magnetic_order": "ferromagnetic", "kind_of_order_is_decided_in_this_method": false}, "notes_on_the_results": {"notes": ["Where the asymmetry is near 1, Vzz's sign and axis say little.", "The remaining notes are on the crystal's structure and ground state.", "The crystal's relaxation began in space group Fm-3m with 8 atoms in the primitive cell, and didn't keep that symmetry.", "The crystal lies 39 meV per atom above another structure of this formula, one from OQMD in space group R-3.", "The magnetic order is undecided, since the lowest states are too close to rank with confidence.", "The electrons with a U may settle in several states, and this is the lowest that a search found in this cell."]}, "run_times": {"this_property": ["r²SCAN+U single point with electric field gradients (8 atoms, 192 k-points, spin-polarised): 61 s on 4 vCPUs (Intel Xeon)."]}}